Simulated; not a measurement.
{"property": "core-level binding energies and their shifts (XPS)", "surface": "bare Rh(111)", "species": "AlMe2Cl (chlorodimethylaluminium), adsorbed whole. Its Al is bonded to 3 Rh of the surface; 2 of its C are each bonded to 1 Rh of the surface.", "structure_from": "r²SCAN+rVV10 in our DFT code relaxed it, after a search with a learned potential. It's the lowest structure found in which the adsorbate stays whole, but the search also met a lower product of a reaction. In that functional it lies at -2.38 eV from the clean slab and the free adsorbate.", "series": ["Core levels after adsorption of the methylaluminium chlorides on bare Rh(111), changing the number of Cl", "Core levels after adsorption of compounds of Al on bare Rh(111), changing the ligands", "Core levels after adsorption of AlMe2Cl on the close-packed faces of bare metals, changing the metal"], "slab": "The slab was cut from the bulk crystal, with 4 atomic layers. The lowest 2 are held at the bulk's places. Here its cell has 64 Rh, Al, 2 C, 6 H and Cl in all, on 0.99 nm², which makes 1.01 of the added species per nm².", "definition": "A binding energy is the energy that takes one electron out of that atom's core shell, with the other electrons relaxed and the nuclei held, as in the main line of an X-ray photoelectron spectrum (XPS). It counts from the Fermi level. For a shift from a gas, the clean face's work function is added. A shift is this line less the other, so that a positive one is a higher binding energy. Its initial-state part is the change in the depth of the shell's Kohn–Sham level without a hole, and its final-state part is the rest, which is negative where the hole is better screened. Satellites, multiplets and vibrations are left out.", "method": "Plane-wave PAW DFT in VASP 6.6.1, in r²SCAN, RPBE and PBEsol, all on that one structure, with a cutoff of 450 eV, real-space projectors, Gaussian smearing of 0.15 eV, a Γ-centred 3×3 mesh, and the Coulomb kernel cut off across the vacuum. The PAW files are Rh, Al_GW, C, H and Cl_GW. Each energy is the difference of two self-consistent total energies, with and without the hole (ΔSCF). The hole is spherical and has no spin, and the rest of the core is frozen. The runs have no spin. The electron goes to the Fermi level. Our own classical correction, for a charge and its mirror image with the calculated dipole, takes out the repulsion of the hole's periodic images. Charges are Bader's, from critic2, and count the hole's own. They're only a rough guide to a shift, since a hole makes its atom's basin swell, and the border between two atoms of one element moves easily. So a species' gain of Bader electrons overstates what the hole draws from the slab, most of all where its atom is bonded to the surface. A bond here is a distance within about 0.4 Å of the sum of two covalent radii.", "scale": "The calculation gives only differences, so each functional is made to match one measured line of each element, which no shift depends on: Al 2p3/2 at 72.7 eV from the Fermi level in aluminium (as given by Preobrajenski et al., 2021); C 1s at 290.84 eV in CH4 gas (as given by Wang and Chong, 2025); Cl 2p3/2 at 207.39 eV in HCl gas (as given by Beach, 1985); Rh 3d5/2 at 307.2 eV from the Fermi level in rhodium (as given by the X-Ray Data Booklet).", "known_errors": "Our lab check was on faces of metals, clean and with atoms or small molecules. r²SCAN missed 19 measured shifts of the substrate's own top atoms by 0.07 eV on average, or 20% of their mean size (RPBE by 0.06 eV and PBEsol by 0.06 eV), and by 0.1 at most, and had the right sign in 15 of the 15 of 0.2 eV or more. It missed 34 binding energies by 0.20 eV on average, or 0.05% (RPBE by 0.26 eV and PBEsol by 0.27 eV), and by 0.7 at most. In a change of those from one species or surface to another it missed by 0.29 eV, or 23% of the changes' mean size. That met our own marks. It had no case like this one, with such a species on this sort of substrate, so these values' errors may be larger. The scale of Al is set in a metallic crystal, and carries over to other materials less well. On such scales r²SCAN's binding energies of gases were off from measurements by -0.1 to +0.1 eV for Sn, -1.2 to -0.3 eV for Ti, -1.1 to -0.3 eV for Cr, +0.3 to +0.4 eV for Fe and +0.2 to +0.9 eV for Co (at most 0.3%), and no other element was tested. A distance between such a line and another element's has that error too, and shifts between like compounds should be surer. On the molecules by which we chose the PAW files, r²SCAN's shifts differed on average from those of all-electron PySCF, whose whole core relaxes, by 0.15 eV for Al (6%; 6 molecules; 0.09 eV in the final-state part alone), 0.05 eV for C (1%; 10 molecules; 0.03 eV in the final-state part alone) and 0.09 eV for Cl (3%; 7 molecules; 0.03 eV in the final-state part alone). No all-electron calculation has tested the frozen core of Rh. In tests on Al, Cu or Ru, a line moved by 0.02 eV on average and 0.07 at most with the holes twice as far apart, at the same coverage (6 holes, in PBEsol); by 0.01 eV on average and 0.02 at most with a finer k-mesh (6 holes, in PBEsol); by 0.04 eV on average and 0.14 at most with a cutoff of 600 eV and exact projectors (6 holes, in r²SCAN). At the top of a tall species the holes' distance moved one by 0.11 eV. No thicker slab of a metal was tested. No shift of a surface species from a free molecule was checked against measurements, and such a one also has the error of the face's vacuum level. The lines are for this coverage, and include the field of the species in the other cells. In three PBEsol tests outside metals, a quarter of the coverage moved a line by 0.14 to 0.37 eV, or 14 to 27% of the species' change to the vacuum level. A line also depends on its structure: bonds 0.02 Å shorter moved one molecule's Hf 4f by 0.22 eV.", "substrate": {"about": "Its own lines are of a hole in a supercell of 64 atoms of the bulk crystal, at the slab's calculated lattice. The scales' crystals have lattices of their own, so even a pure metal's line can differ a little from the one that sets its scale.", "binding_energy_eV": {"Rh 3d5/2": {"r²SCAN": 307.22, "RPBE": 307.22, "PBEsol": 307.22}}, "clean_face's_work_function_eV": {"r²SCAN": 5.14, "RPBE": 4.97, "PBEsol": 5.29}, "work_function_with_the_species_in_r²SCAN_eV": 4.94}, "lines": [{"line": "Al 2p3/2", "atom": "Al1", "which_is": "Al in AlMe2Cl, bonded to Cl and 2 C, and to 3 Rh of the surface", "atoms_like_it_with_itself": 1, "bond_lengths_ang": {"Cl": [2.12], "C": [2.24, 2.24], "surface Rh": [2.45, 2.45, 2.45]}, "height_over_the_clean_face's_outermost_heavy_atom_ang": 2.0, "binding_energy_eV": {"r²SCAN": 73.42, "RPBE": 73.38, "PBEsol": 73.28}, "shifts": [{"from": "free AlMe2Cl's Al bonded to 2 C and Cl", "eV": {"r²SCAN": -1.9, "RPBE": -1.99, "PBEsol": -1.8}, "initial-state_part_in_r²SCAN_eV": 1.15, "final-state_part_in_r²SCAN_eV": -3.05}], "in_r²SCAN": {"bader_charge_without_and_with_the_hole_e": [2.22, 1.69], "species'_gain_of_bader_electrons_with_the_hole": 1.3, "correction_for_the_hole's_images_already_included_eV": -0.01}}, {"line": "C 1s", "atom": "C2", "which_is": "C in AlMe2Cl, bonded to 3 H and Al, and to Rh of the surface", "atoms_like_it_with_itself": 2, "bond_lengths_ang": {"H": [1.09, 1.1, 1.11], "Al": [2.24], "surface Rh": [2.17]}, "height_over_the_clean_face's_outermost_heavy_atom_ang": 2.3, "binding_energy_eV": {"r²SCAN": 283.68, "RPBE": 283.71, "PBEsol": 283.72}, "shifts": [{"from": "free AlMe2Cl's C bonded to 3 H and Al", "eV": {"r²SCAN": -1.09, "RPBE": -1.2, "PBEsol": -0.99}, "initial-state_part_in_r²SCAN_eV": 1.93, "final-state_part_in_r²SCAN_eV": -3.02}], "in_r²SCAN": {"bader_charge_without_and_with_the_hole_e": [-0.45, -1.24], "species'_gain_of_bader_electrons_with_the_hole": 0.66, "correction_for_the_hole's_images_already_included_eV": -0.02}}, {"line": "Cl 2p3/2", "atom": "Cl3", "which_is": "Cl in AlMe2Cl, bonded to Al", "atoms_like_it_with_itself": 1, "bond_lengths_ang": {"Al": [2.12]}, "height_over_the_clean_face's_outermost_heavy_atom_ang": 3.7, "binding_energy_eV": {"r²SCAN": 198.64, "RPBE": 198.64, "PBEsol": 198.59}, "shifts": [{"from": "free AlMe2Cl's Cl bonded to Al", "eV": {"r²SCAN": -1.58, "RPBE": -1.68, "PBEsol": -1.49}, "initial-state_part_in_r²SCAN_eV": 0.45, "final-state_part_in_r²SCAN_eV": -2.03}], "in_r²SCAN": {"bader_charge_without_and_with_the_hole_e": [-0.8, -0.04], "species'_gain_of_bader_electrons_with_the_hole": 0.55, "correction_for_the_hole's_images_already_included_eV": -0.14}}, {"line": "Rh 3d5/2", "atom": "Rh4", "which_is": "surface Rh bonded to 9 Rh, and to C and Al of the species", "atoms_like_it_with_itself": 2, "bond_lengths_ang": {"Rh": "2.66 to 2.80", "species C": [2.17], "species Al": [2.45]}, "height_over_the_clean_face's_outermost_heavy_atom_ang": 0.2, "binding_energy_eV": {"r²SCAN": 307.21, "RPBE": 307.16, "PBEsol": 307.13}, "shifts": [{"from": "the substrate's own line", "eV": {"r²SCAN": -0.01, "RPBE": -0.06, "PBEsol": -0.09}, "initial-state_part_in_r²SCAN_eV": -0.3, "final-state_part_in_r²SCAN_eV": 0.29}], "in_r²SCAN": {"bader_charge_without_and_with_the_hole_e": [-0.17, -0.23], "correction_for_the_hole's_images_already_included_eV": 0.0}}, {"line": "Rh 3d5/2", "atom": "Rh5", "which_is": "surface Rh bonded to 9 Rh, and to Al of the species", "atoms_like_it_with_itself": 1, "bond_lengths_ang": {"Rh": "2.63 to 2.77", "species Al": [2.45]}, "height_over_the_clean_face's_outermost_heavy_atom_ang": 0.0, "binding_energy_eV": {"r²SCAN": 306.81, "RPBE": 306.79, "PBEsol": 306.77}, "shifts": [{"from": "the substrate's own line", "eV": {"r²SCAN": -0.41, "RPBE": -0.43, "PBEsol": -0.44}, "initial-state_part_in_r²SCAN_eV": -0.55, "final-state_part_in_r²SCAN_eV": 0.14}], "in_r²SCAN": {"bader_charge_without_and_with_the_hole_e": [-0.4, -0.44], "correction_for_the_hole's_images_already_included_eV": 0.0}}], "agreement_of_the_functionals": {"shifts_whose_sign_they_agree_on": 4, "shifts_whose_sign_they_disagree_on": 0, "other_shifts_within_0.1_eV_of_zero_in_one_or_more": 1, "their_mean_span": "0.14 eV, or 14% of the shifts' mean size"}, "clean_face's_top_atoms'_binding_energies_in_r²SCAN_eV": ["Rh bonded to 9 Rh, 0.0 Å deep: 306.79", "Rh bonded to 12 Rh, 2.2 Å deep: 307.41"], "structure": {"about": "In Å, with z along the outward normal. The atoms with lines are numbered, and the rest of the species and the slab's nearest atoms follow.", "cell_ang": [[10.714, 0.0, 0.0], [-5.357, 9.279, 0.0], [0.0, 0.0, 21.0]], "atoms": ["Al1 0.00 0.00 0.00", "C2 2.04 0.88 0.32", "Cl3 -1.05 0.59 1.74", "Rh4 0.14 -1.67 -1.78", "Rh5 -1.25 0.72 -1.99", "C 0.27 -2.20 0.32", "H -0.69 -2.60 0.66", "H 0.66 -1.60 1.16", "H 1.00 -3.01 0.27", "H 1.67 0.29 1.18", "H 1.96 1.92 0.63", "H 3.09 0.59 0.29", "Rh 1.52 0.72 -1.78", "Rh 1.48 -3.96 -2.00", "Rh -6.54 0.70 -2.00", "Rh -3.88 0.70 -1.99", "Rh -2.54 3.01 -1.99", "Rh 0.15 1.45 -4.12", "Rh -1.18 -0.85 -4.12", "Rh -2.55 1.47 -4.17", "Rh -1.22 -3.95 -2.00", "Rh 0.13 3.04 -1.98", "Rh -2.57 -1.63 -1.98", "Rh 2.84 -1.64 -1.99", "Rh 0.14 -3.16 -4.13", "Rh 1.46 -0.85 -4.09", "Rh -2.54 -6.25 -2.00"]}, "run_times": ["the ground state of a slab in VASP, in PBEsol and then RPBE and then r²SCAN (74 atoms): 4,010 s on 16 vCPUs (AMD EPYC).", "a core hole of a slab in VASP, in PBEsol and then RPBE and then r²SCAN, 5 runs (74 atoms): 1,811 to 3,728 s each on 16 vCPUs (AMD EPYC, Intel Xeon)."]}